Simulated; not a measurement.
{"formula": "RhBi4Te", "space_group": "C2/c", "property": "plasma frequency and Fermi velocity", "method": {"name": "r²SCAN+rVV10", "program": "The DFT code and BoltzTraP2 26.3.1", "known_error": "In our tests on 28 metals, its plasma frequencies missed the measured ones by 13% in the median and were mostly too high, most of all in the magnets Fe and FeSn, at 1.7 and 2.6 times the measured."}, "notes": ["BoltzTraP2 interpolated the bands from 3476 irreducible k-points. The sums over the Fermi surface are at 300 K, without spin–orbit coupling. The plasma frequency is Drude's, unscreened. All electrons are taken to have one mean free path λ, which isn't calculated. Correlations that make electrons heavier are left out."], "values": {"plasma_frequency_eV": 2.78, "rms_fermi_velocity_1e5_m_per_s": 4.75, "resistivity_times_mean_free_path_1e-16_ohm_m2": 32.7, "lowest_plasma_frequency_eV": 1.77, "highest_plasma_frequency_eV": 3.24, "resistivity_times_mean_free_path_along_best_axis_1e-16_ohm_m2": 25.1, "resistivity_times_mean_free_path_along_worst_axis_1e-16_ohm_m2": 66.4}, "structure": {"cell": {"a": 9.026, "b": 13.395, "c": 6.19, "beta": 111.3}, "sites": [["Rh", "4e", 0, 0.0157, 0.25], ["Bi", "8f", 0.1005, 0.1702, 0.5817], ["Bi", "8f", 0.2462, 0.431, 0.8797], ["Te", "4e", 0, 0.3836, 0.25]], "relaxed_in": "r²SCAN+rVV10", "starting_structure": "a calculated one from the Alexandria database"}, "ground_state": {"method": "r²SCAN+rVV10", "program": "dft", "energy_above_hull_meV_per_atom": 119, "magnetic_order": "none"}, "notes_on_the_results": {"notes": ["The plasma frequency is 3.24 eV at 13° from a, 3.10 at 13° from the normal to the ab plane and 1.77 along b, with a root mean square of 2.78. On their own k-mesh, these sums have 0.38 states per eV and atom at the Fermi level.", "The resistivity times λ is 25.1 × 10⁻¹⁶ Ω m² at 14° from [10−1], 27.2 at 9° from [101] and 66.4 along b, with a harmonic mean of 32.7."]}, "run_times": {"this_property": ["r²SCAN+rVV10 single point with band energies, 11 runs (12 atoms, 160 k-points): from 19 s (bands at 69 k-points) to 78 s (bands at 320 k-points) on 16 vCPUs, summing to 8.2 min.", "BoltzTraP2, band interpolation and Boltzmann transport, 4 runs (12 atoms): from 2 s (5 bands, 69 irreducible k-points) to 8 s (6 bands, 1,333 irreducible k-points) on 4 vCPUs (AMD EPYC), summing to 16 s.", "BoltzTraP2, band interpolation and Boltzmann transport (12 atoms, 6 bands, 3,476 irreducible k-points): 29 s on 32 vCPUs (AMD EPYC).", "Together these used 2.5 vCPU-hours."]}}